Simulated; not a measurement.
{"material": "amorphous Hf₅₇Ti₂₄Al₁₁Si₈ oxide", "nominal_atomic_percent": {"Al": 3.74, "Hf": 19.35, "O": 66.04, "Si": 2.72, "Ti": 8.15}, "how_its_cells_were_made": "The learned potential PET-MAD-S 1.6 cooled 6 melts of about 100 atoms (starting temperature 4000 to 4500 K) at 89 to 99 K/ps, with its pressure corrected to DFT's, to 45% of their starting temperature, and then to 300 K in a few ps. VASP, in r²SCAN+rVV10 without spin, then relaxed each glass's atoms and volume at 0 K. Springs kept the hot anions from pairing. So fast a quench leaves more disorder than a real glass has, and the composition may really crystallise or unmix.", "cell": "Number 1 of 6. One cell's values scatter about the glass's.", "atoms_in_the_cell": {"Al": 4, "Hf": 19, "O": 66, "Si": 3, "Ti": 8}, "structure": {"method": "A learned potential's quench, last relaxed in r²SCAN+rVV10 by our DFT code.", "cubic_cell_side_angstrom": 10.502, "positions_angstrom": {"Al": [[3.03, 2.94, 10.23], [2.77, 8.99, 6.67], [3.83, 5.23, 8.87], [0.22, 8.64, 5.16]], "Hf": [[10.18, 2.14, 10.39], [7.1, 6.47, 10.23], [4.63, 0.17, 0.93], [0.44, 4.23, 7.65], [9.17, 5.87, 5.11], [6.14, 1.45, 3.13], [3.65, 8.96, 3.57], [7.77, 3.38, 7.69], [7.37, 0.19, 8.41], [3.66, 3.48, 3.09], [10.31, 0.71, 6.73], [7.4, 9.3, 4.84], [5.94, 3.36, 10.3], [0.73, 5.39, 0.21], [1.12, 0.33, 2.58], [6.18, 7.27, 7.1], [0.84, 3.38, 4.58], [6.27, 6.66, 3.34], [1.96, 10.14, 9.59]], "O": [[9.87, 4.35, 3.76], [5.41, 0.3, 7.58], [4.18, 2.02, 6.14], [5.9, 7.74, 9.07], [8.64, 6.13, 1.21], [0.97, 5.14, 5.76], [10.01, 7.39, 6.45], [2.86, 10.1, 2.01], [10.35, 7.23, 3.95], [3.06, 10.12, 7.99], [5.17, 5.54, 10.13], [0.56, 0.9, 8.6], [9.94, 1.59, 2.06], [5.83, 7.08, 1.4], [8.39, 1.4, 7.06], [3.23, 1.23, 10.34], [7.88, 2.7, 3.12], [2.63, 7.27, 4.77], [7.94, 0.28, 3.38], [2.18, 7.39, 7.28], [4.22, 1.65, 2.57], [7.25, 4.64, 9.2], [1.91, 2.21, 3.36], [0.54, 8.64, 9.63], [1.4, 9.33, 3.88], [6.09, 1.71, 1.04], [1.37, 3.43, 10.0], [3.66, 9.12, 10.26], [5.45, 3.1, 4.16], [6.17, 3.85, 6.53], [4.51, 8.4, 7.06], [4.23, 3.48, 9.09], [0.8, 0.51, 0.52], [6.92, 4.33, 1.29], [9.29, 9.68, 5.32], [9.57, 3.18, 8.75], [8.09, 6.92, 8.35], [3.84, 3.81, 1.1], [5.37, 8.05, 4.43], [1.96, 4.84, 3.12], [7.06, 9.13, 6.83], [4.74, 5.35, 2.89], [8.44, 8.29, 0.28], [5.98, 10.16, 9.89], [7.76, 5.37, 3.65], [2.35, 4.82, 7.86], [0.76, 2.56, 6.49], [5.35, 9.91, 2.66], [0.6, 6.77, 1.64], [3.15, 7.35, 2.26], [9.88, 3.94, 0.94], [10.1, 9.35, 1.85], [10.06, 1.59, 4.56], [0.01, 5.92, 8.98], [1.08, 9.63, 6.39], [2.73, 5.82, 10.36], [6.05, 0.46, 5.05], [3.64, 10.06, 5.39], [3.6, 4.32, 5.24], [6.78, 2.14, 8.94], [4.53, 5.89, 7.33], [9.09, 9.46, 8.38], [9.1, 4.56, 6.62], [7.41, 6.91, 5.48], [8.7, 0.73, 10.13], [7.87, 8.06, 3.16]], "Si": [[8.98, 1.52, 3.33], [4.79, 0.52, 6.11], [4.89, 3.41, 5.68]], "Ti": [[9.73, 7.66, 8.21], [1.68, 6.62, 3.24], [9.62, 9.63, 10.44], [2.76, 5.99, 6.39], [4.2, 6.01, 1.21], [8.46, 4.38, 2.19], [4.74, 9.27, 8.76], [9.31, 7.71, 2.06]]}}, "density": {"method": "The volume that VASP's r²SCAN+rVV10 gave after the learned potential's quench.", "known_error": "It was 4% from the measured density (root mean square) in 45 oxide glasses and dense films.", "g_per_cm3": 7.2}, "thermal_conductivity": {"method": "Calculated by the harmonic theory of Allen and Feldman, in r²SCAN+rVV10 without spin, by our plane-wave PAW DFT code. That relaxed the cell's atoms again at its volume, to 0.003 eV/Å, and found its force constants by perturbation theory, at 500 eV and Γ. They were interpolated to 4×4×4 wavevectors, with the long-ranged forces of the Born charges. A mode's diffusivity sums its couplings to the others by the heat flux, and we gave that sum's delta function a Gaussian's standard deviation of 1.3 meV, which is four spacings of the lower half of the modes. The modes have Bose–Einstein statistics, and the structure is frozen at every temperature. Anharmonicity, the long free paths of sound waves, any electrons' heat and a film's interfaces are left out.", "known_error": "It usually reads low, and it failed its check on films. For about 55 bulk oxide glasses at room temperature, it gave a median 0.8 of the measured value, and 0.65 to 1.1 for eight in ten. About a quarter of those were measured as diffusivities, which we multiplied by our own heat capacities. For 19 oxide and nitride films the median was 0.8 too, but that range was 0.5 to 1.6, and it predicted the changes between one laboratory's films no better than assuming none. In–Zn and In–Ga–Zn oxides read 0.45 to 0.75, and no oxide of Hf or Zr could be checked. Other temperatures are nearly unchecked, and the cold values can be much lower still, as Si₃N₄'s was at 100 K.", "at_300_k_w_per_m_k": 0.876, "along_x_y_and_z_at_300_k_w_per_m_k": [0.911, 0.852, 0.866], "by_temperature_w_per_m_k": {"100 K": 0.396, "150 K": 0.568, "200 K": 0.703, "250 K": 0.803, "300 K": 0.876, "400 K": 0.97, "500 K": 1.02, "600 K": 1.06}}, "dielectric_response": {"method": "Perturbation theory in r²SCAN+rVV10 by our DFT code, on a shifted 2×2×2 mesh, with the ions' part from the harmonic modes at Γ. One soft mode can dominate that part in a cell.", "known_error": "These weren't themselves checked against measurements. In 356 oxide cells both constants were a median 2% above those of a method in VASP, whose static constant erred by about 25% against measured oxides. That one was 1.6 to 1.8 times too high for five of nine films with much La or Zr, and only 0.4 to 0.6 of the four highest measured constants, those of Nb₂O₅, SrTa₂O₆, LaLuO₃ and a bismuth borate.", "electronic_dielectric_constant": 4.38, "static_dielectric_constant": 22.2, "mean_born_charges_e": {"Al": 3.12, "Hf": 5.05, "O": -2.37, "Si": 3.59, "Ti": 4.68}}, "run_times": ["r²SCAN+rVV10 relaxation, perturbation theory with a field and Allen–Feldman sums in our DFT code (100 atoms): 673 s on 16 vCPUs (AMD EPYC)."]}